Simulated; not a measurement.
{"formula": "Mn4Ta2O9", "space_group": "P-3c1", "property": "refractive index and optical absorption", "method": {"name": "r²SCAN+U by independent particles, moved to HSE06's gap, without excitons, local fields, phonons or spin–orbit coupling", "program": "dft", "known_error": "We have no test on magnets, and in our tests on 54 other crystals with direct gaps over 1.2 eV, it missed the refractive index measured below the gap by 3% on average."}, "notes": ["In a magnet one shift for all transitions is crude, and those within an ion's own shell, which colour many such crystals, are missing.", "The onsets share the error of HSE06's gap. In our tests on 44 magnetic insulators of 3d metals, HSE06 missed the measured gap, mostly an edge of absorption, by 0.7 eV on average, and was usually too wide.", "The remaining notes are on the crystal's structure and ground state.", "In our tests on oxides of divalent Mn or Ni, the gap in r²SCAN with a U was mostly too narrow, by up to 1.8 eV.", "r²SCAN+U can choose the wrong magnetic order, or give one to a crystal that really has none."], "structure": {"cell": {"a": 5.324, "c": 14.351}, "sites": [["Mn", "4d", "1/3", "2/3", 0.0185], ["Mn", "4d", "1/3", "2/3", 0.3036], ["Ta", "4c", 0, 0, 0.1432], ["O", "6f", 0.2769, 0, 0.25], ["O", "12g", 0.0274, 0.3353, 0.9139]], "relaxed_in": "r²SCAN+U (U = 1.7 eV on Mn)", "starting_structure": "a calculated one from the Materials Project"}, "values": {"refractive_index_at_long_wavelengths": 2.07, "electronic_permittivity": 4.29, "refractive_index_at_589_nm": 2.13, "refractive_index_at_589_nm_by_polarisation": {"across c": 2.15, "along c": 2.07}, "birefringence_at_long_wavelengths": 0.08, "birefringence_at_589_nm": 0.089, "abbe_number": 28, "onset_of_direct_absorption_at_1_per_μm_eV": 4.2, "onset_above_band_gap_eV": 0.08, "onset_of_direct_absorption_at_10_per_μm_eV": 4.53, "direct_absorption_at_589_nm_per_μm": 0, "efficiency_of_an_ideal_solar_cell_0.5_μm_thick_by_direct_absorption_percent": 0.0}, "ground_state": {"method": "r²SCAN+U", "program": "dft", "energy_above_hull_meV_per_atom": 0, "magnetic_order": "antiferromagnetic"}, "notes_on_the_results": {"notes": ["Every transition is moved up by 0.98 eV, which makes the least direct gap 4.12 eV, as in HSE06. That is also its band gap.", "The transition across r²SCAN+U's least direct gap, at Γ, is weak: its Kane energy 2|p|²/m is 0.06 eV, as a mean over polarisations (0.10 across c and 0.00 along c). That is summed over the 2 transitions within about 0.03 eV of the lowest. The first transition at that point whose mean Kane energy is 1 eV or more lies 1.34 eV higher.", "Some polarisation reaches 1 per μm at 4.18 eV, and at 4.46 eV all of them do, a spread of 0.28 eV. By axis, it is first reached at 4.18 eV across c and 4.46 eV along c.", "Up to 11 eV, the mean ε₂, smoothed, has peaks of 3.7 at 5.4 eV, 4.7 at 7.7 eV and 4.9 at 9.5 eV."]}, "run_times": {"this_property": ["HSE06 single point (30 atoms, 36 k-points, spin-polarised): 49 s on 16 vCPUs (AMD EPYC).", "r²SCAN+U single point with independent-particle optics, 2 runs (30 atoms, 144 k-points, spin-polarised): 74 s (1 k-point for the optics, 105 empty bands) and 22 min (141 empty bands) on 16 vCPUs (AMD EPYC).", "Together these used 6.3 vCPU-hours."]}}